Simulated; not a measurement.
{"series": "Exchange of hydroxide, oxide or water for C₇H₆O₃, to give M(IV) with 1 × salicylate, at a net charge of 0", "what_changes": "the element M", "about": "These values are gathered from the members' own records, and the series may have further members that aren't given here. A pair of members is compared in the methods that have both. The methods disagree on it if two put it in opposite orders, each by more than any stated margin, and it's otherwise too close to tell if one is within that margin. Signs are counted likewise. A percentage is null where the mean size is within the margin. Agreement between methods doesn't show that they're right.", "quantities": [{"quantity": "log₁₀ K of exchange, with 12 outer waters", "methods_and_checks": ["Single points in def2-TZVPD and SMD water, with any CCSD(T) in a local approximation (DLPNO) and near its basis limit, on B3LYP-D4's structures and vibrations of the lowest forms that a learned potential proposed, at 25 °C. Any CCSD(T) has ωB97M-V's outer waters. All methods share their arrangements, which scatter by about 6 kJ/mol a solute, so small differences between members may be chance. We found too few measured constants of this sort to check it. As a rough guide, this is the check of our binding constants. Against 553 binding constants that were measured, or follow from measured constants, ωB97M-V's values with 12 outer waters were 2.5 powers of ten off on average (50% of their mean size), with a mean error of +1.8."], "members": [{"member": "Si", "note": "[Si(OH)₄] + C₇H₆O₃ ⇌ [Si(C₇H₅O₃)(OH)₃] + H₂O.", "ωB97M-V": -3.0, "PBE0-D3(BJ)": -4.1, "r²SCAN-D4": -3.6, "CCSD(T)": -2.9}, {"member": "Ti", "note": "[Ti(OH)₄(H₂O)₂] + C₇H₆O₃ ⇌ [Ti(C₇H₄O₃)(OH)₂(H₂O)₂] + 2 H₂O.", "ωB97M-V": 9.8, "PBE0-D3(BJ)": 10.2, "r²SCAN-D4": 9.0}, {"member": "Ge", "note": "[Ge(OH)₄] + C₇H₆O₃ ⇌ [Ge(C₇H₅O₃)(OH)₃(H₂O)].", "ωB97M-V": -1.6, "PBE0-D3(BJ)": -3.7, "r²SCAN-D4": -2.2}, {"member": "Zr", "note": "[Zr(OH)₄(H₂O)₂] + C₇H₆O₃ ⇌ [Zr(C₇H₅O₃)(OH)₃(H₂O)₂] + H₂O.", "ωB97M-V": 6.9, "PBE0-D3(BJ)": 5.8, "r²SCAN-D4": 5.5}, {"member": "Hf", "note": "[Hf(OH)₄(H₂O)₂] + C₇H₆O₃ ⇌ [Hf(C₇H₄O₃)(OH)₂(H₂O)₃] + H₂O.", "ωB97M-V": 6.7, "PBE0-D3(BJ)": 4.7, "r²SCAN-D4": 5.6}], "agreement": {"margin": 0.5, "all methods": {"on_each_member's_sign": {"agree": 5, "disagree": 0}, "on_each_pair's_order": {"agree": 8, "disagree": 0, "too_close_to_tell": 2}}, "PBE0-D3(BJ) against ωB97M-V": {"on_each_member's_sign": {"agree": 5, "disagree": 0}, "on_each_pair's_order": {"agree": 8, "disagree": 0, "too_close_to_tell": 2}, "mean_difference": -1.18, "mean_absolute_difference_as_percent_of_the_mean_size": 23.9, "mean_absolute_difference_in_changes_between_members_as_percent_of_their_mean_size": 17.3}, "r²SCAN-D4 against ωB97M-V": {"on_each_member's_sign": {"agree": 5, "disagree": 0}, "on_each_pair's_order": {"agree": 9, "disagree": 0, "too_close_to_tell": 1}, "mean_difference": -0.9, "mean_absolute_difference_as_percent_of_the_mean_size": 16.1, "mean_absolute_difference_in_changes_between_members_as_percent_of_their_mean_size": 6.2}}}, {"quantity": "log₁₀ K of exchange, with no outer waters", "methods_and_checks": ["Single points in def2-TZVPD and SMD water, with any CCSD(T) in a local approximation (DLPNO) and near its basis limit, on B3LYP-D4's structures and vibrations of the lowest forms that a learned potential proposed, at 25 °C. Each species' form was chosen by ωB97M-V, allowing for outer waters, and so needn't be its lowest without them, or in another method. We found too few measured constants of this sort to check it. As a rough guide, this is the check of our binding constants. Against 553 binding constants that were measured, or follow from measured constants, ωB97M-V's values with no outer waters were 9.3 powers of ten off on average (185% of their mean size), with a mean error of +9.3."], "members": [{"member": "Si", "note": "[Si(OH)₄] + C₇H₆O₃ ⇌ [Si(C₇H₅O₃)(OH)₃] + H₂O.", "ωB97M-V": -3.2, "PBE0-D3(BJ)": -3.3, "r²SCAN-D4": -3.2, "LC-ωPBE-D3(BJ)": -3.1, "CCSD(T)": -3.0}, {"member": "Ti", "note": "[Ti(OH)₄(H₂O)₂] + C₇H₆O₃ ⇌ [Ti(C₇H₄O₃)(OH)₂(H₂O)₂] + 2 H₂O.", "ωB97M-V": 7.2, "PBE0-D3(BJ)": 7.6, "r²SCAN-D4": 7.0, "LC-ωPBE-D3(BJ)": 8.2}, {"member": "Ge", "note": "[Ge(OH)₄] + C₇H₆O₃ ⇌ [Ge(C₇H₅O₃)(OH)₃(H₂O)].", "ωB97M-V": -5.3, "PBE0-D3(BJ)": -5.8, "r²SCAN-D4": -4.6, "LC-ωPBE-D3(BJ)": -6.2}, {"member": "Zr", "note": "[Zr(OH)₄(H₂O)₂] + C₇H₆O₃ ⇌ [Zr(C₇H₅O₃)(OH)₃(H₂O)₂] + H₂O.", "ωB97M-V": 6.2, "PBE0-D3(BJ)": 6.7, "r²SCAN-D4": 6.6, "LC-ωPBE-D3(BJ)": 6.6}, {"member": "Hf", "note": "[Hf(OH)₄(H₂O)₂] + C₇H₆O₃ ⇌ [Hf(C₇H₄O₃)(OH)₂(H₂O)₃] + H₂O.", "ωB97M-V": 4.9, "PBE0-D3(BJ)": 3.9, "r²SCAN-D4": 4.3, "LC-ωPBE-D3(BJ)": 4.7}], "agreement": {"margin": 0.5, "all methods": {"on_each_member's_sign": {"agree": 5, "disagree": 0}, "on_each_pair's_order": {"agree": 9, "disagree": 0, "too_close_to_tell": 1}}, "PBE0-D3(BJ) against ωB97M-V": {"on_each_member's_sign": {"agree": 5, "disagree": 0}, "on_each_pair's_order": {"agree": 10, "disagree": 0}, "mean_difference": -0.14, "mean_absolute_difference_as_percent_of_the_mean_size": 9.3, "mean_absolute_difference_in_changes_between_members_as_percent_of_their_mean_size": 11.3}, "r²SCAN-D4 against ωB97M-V": {"on_each_member's_sign": {"agree": 5, "disagree": 0}, "on_each_pair's_order": {"agree": 9, "disagree": 0, "too_close_to_tell": 1}, "mean_difference": 0.06, "mean_absolute_difference_as_percent_of_the_mean_size": 7.1, "mean_absolute_difference_in_changes_between_members_as_percent_of_their_mean_size": 9.3}, "LC-ωPBE-D3(BJ) against ωB97M-V": {"on_each_member's_sign": {"agree": 5, "disagree": 0}, "on_each_pair's_order": {"agree": 10, "disagree": 0}, "mean_difference": 0.08, "mean_absolute_difference_as_percent_of_the_mean_size": 9.7, "mean_absolute_difference_in_changes_between_members_as_percent_of_their_mean_size": 12.8}}}, {"quantity": "the product's shortest bond from the centre to that ligand, in Å", "methods_and_checks": ["B3LYP-D4 in C-PCM water, with no outer waters. Each species' form was chosen by ωB97M-V, allowing for outer waters, and so needn't be its lowest without them, or in another method."], "members": [{"member": "Si", "note": "In [Si(C₇H₅O₃)(OH)₃].", "B3LYP-D4": 1.687}, {"member": "Ti", "note": "In [Ti(C₇H₄O₃)(OH)₂(H₂O)₂].", "B3LYP-D4": 1.91}, {"member": "Ge", "note": "In [Ge(C₇H₅O₃)(OH)₃(H₂O)].", "B3LYP-D4": 1.898}, {"member": "Zr", "note": "In [Zr(C₇H₅O₃)(OH)₃(H₂O)₂].", "B3LYP-D4": 2.177}, {"member": "Hf", "note": "In [Hf(C₇H₄O₃)(OH)₂(H₂O)₃].", "B3LYP-D4": 2.085}]}]}